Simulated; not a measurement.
{"formula": "Ca2AcNbO6", "space_group": "Pc", "property": "relaxed structure and formation energy", "method": {"name": "r²SCAN", "program": "dft", "known_error": "On oxides and halides in our tests, it missed measured formation enthalpies by 0.07 eV per atom and volumes by 1% on average."}, "notes": ["A learned potential took the relaxation's first steps, and DFT finished it. No distortion of lower symmetry was looked for, except any that an order of spins or orbitals brings, so the crystal may be unstable against one.", "The values with spin–orbit coupling rest on a further run, with no atom moved. All the others leave it out.", "The hull is built from a list of measured and predicted phases of these elements, in the same method. Most of those were relaxed by a learned potential and then loosely by DFT, which in a few left the potential's cell as it was.", "In our tests the cohesive energies of 22 transition metals missed by 0.4 eV per atom on average, and a compound carries its elements' errors in proportion.", "A label such as Ca1 counts that element's sites, in the structure's order.", "The formation energy is relative to fcc Ca, fcc Ac, bcc Nb and O₂ molecules.", "Our list of phases has no other structure of this formula, so none was compared.", "Actinium has no stable isotope, so this crystal is radioactive.", "In a wide-gap oxide of Ti, V, Nb, Ta, Mo or W, the gap in r²SCAN is typically 0 to 15% below the measured edge of absorption, by our tests."], "structure": {"cell": {"a": 5.738, "b": 5.934, "c": 10.037, "beta": 124.97}, "sites": [["Ca", "2a", 0, 0.1945, 0], ["Ca", "2a", 0.2281, 0.2499, 0.7458], ["Ac", "2a", 0.4652, 0.2954, 0.4931], ["Nb", "2a", 0.7249, 0.2466, 0.2423], ["O", "2a", 0.0506, 0.0585, 0.2919], ["O", "2a", 0.3905, 0.4296, 0.1916], ["O", "2a", 0.4725, 0.0215, 0.6808], ["O", "2a", 0.614, 0.2867, 0.015], ["O", "2a", 0.8626, 0.1998, 0.4741], ["O", "2a", 0.9603, 0.469, 0.8063]], "relaxed_in": "r²SCAN", "before_relaxation": {"source": "a guess, made by putting other elements into another crystal's structure, and relaxing or resizing it with learned potentials", "space_group": "Pc", "cell": {"a": 5.696, "b": 5.956, "c": 9.991, "beta": 124.61}, "sites": [["Ca", "2a", 0, 0.1948, 0], ["Ca", "2a", 0.2252, 0.2472, 0.7406], ["Ac", "2a", 0.4595, 0.2976, 0.4866], ["Nb", "2a", 0.7211, 0.2492, 0.236], ["O", "2a", 0.0496, 0.0685, 0.28], ["O", "2a", 0.3858, 0.4337, 0.1851], ["O", "2a", 0.4653, 0.0164, 0.6689], ["O", "2a", 0.6101, 0.2947, 0.0078], ["O", "2a", 0.8554, 0.1944, 0.4665], ["O", "2a", 0.9561, 0.466, 0.8016]]}}, "values": {"formation_energy_eV_per_atom": -3.355, "energy_above_hull_meV_per_atom": 0, "cohesive_energy_eV_per_atom": 6.47, "band_gap_eV": 3.99, "gap_is_direct": false, "least_direct_gap_eV": 4.1, "density_g_per_cm3": 5.88, "volume_Å3_per_atom": 14.0, "magnetic_order": "none", "formation_energy_with_spin_orbit_eV_per_atom": -3.354, "band_gap_with_spin_orbit_eV": 3.96, "least_direct_gap_with_spin_orbit_eV": 4.08, "dimensions_of_bonding": 3, "is_polar": true, "nearest_neighbours_Å": {"Nb–O": 1.98, "Ca–O": 2.27, "Ac–O": 2.46}, "neighbours": {"Ca1": "8 O at 2.37 to 3.06 Å [1 more O at 3.48 Å]", "Ca2": "6 O at 2.27 to 2.34 Å [CaO₆ octahedron, angles 83 to 95°]", "Ac": "8 O at 2.46 to 2.96 Å [1 more O at 3.40 Å]", "Nb": "6 O (1 at 1.98, 4 at 2.00 and 1 at 2.02 Å) [NbO₆ octahedron, angles 86 to 93°]", "O1": "1 Nb at 1.98 Å, 3 Ca (1 at 2.27, 1 at 2.72 and 1 at 2.89 Å) and 1 Ac at 2.49 Å", "O2 and O6": "1 Nb at 2.00 to 2.02 Å, 2 Ca at 2.32 to 2.44 Å and 2 Ac at 2.76 to 2.96 Å", "O3": "1 Nb at 2.00 Å, 3 Ca (1 at 2.30, 1 at 2.58 and 1 at 3.06 Å) and 1 Ac at 2.47 Å", "O4 and O5": "1 Nb at 2.00 Å, 2 Ca at 2.32 to 2.44 Å and 1 Ac at 2.46 to 2.59 Å"}, "shortest_distances_of_other_pairs_Å": {"Ca–Ca": 3.32, "Ca–Nb": 3.37, "Ca–Ac": 3.38, "Ac–Nb": 3.4}, "lowest_mixture_of_other_formulas": [{"formula": "Ca4Nb2O9", "space_group": "P2_1/c", "share_of_atoms": 0.5, "formation_energy_eV_per_atom": -3.243, "structure_is_from": "the Materials Project"}, {"formula": "Ac3NbO7", "space_group": "Cmcm", "share_of_atoms": 0.367, "formation_energy_eV_per_atom": -3.528, "structure_is_by_analogy": true}, {"formula": "CaO", "space_group": "Fm-3m", "share_of_atoms": 0.133, "formation_energy_eV_per_atom": -3.219, "structure_is_from": "the Materials Project"}], "energy_above_that_mixture_meV_per_atom": -11}, "notes_on_the_results": {"notes": ["Through its 8 O, Ca1 shares faces with 1 Ca and 1 Nb, edges with 2 Ca, 4 Ac and 2 Nb, and corners with 5 Ca, 2 Ac and 1 Nb. Through its 6 O, Ca2 shares faces with 1 Ca and 1 Ac, edges with 2 Ca and 2 Ac, and corners with 1 Ca (Ca–O–Ca 111°), 1 Ac and 6 Nb. Through its 8 O, Ac shares faces with 1 Ca and 1 Nb, edges with 6 Ca and 2 Nb, and corners with 3 Ca, 4 Ac and 1 Nb. Through its 6 O, Nb shares faces with 1 Ca and 1 Ac, edges with 2 Ca and 2 Ac, and corners with 7 Ca and 1 Ac.", "The relaxed crystal is itself among the listed phases, one built by analogy with a form of Ca₂NdNbO₆.", "No moments survive from a start with parallel spins.", "The band gap is indirect, from a point near k = (0.04, 0.5, 0.13) to Γ. The least direct gap lies at Γ. Here k is in the reciprocal axes of the conventional cell."]}, "run_times": {"relaxation_and_ground_state": ["The learned potential PET-MAD, first guess at the structure, which DFT may not use (20 atoms): 11 s on 4 vCPUs (AMD EPYC).", "r²SCAN single point, 2 runs (20 atoms): 36 s (24 k-points) and 1.9 min (36 k-points, spin-polarised) on 4 vCPUs (Intel Xeon).", "r²SCAN single point (20 atoms, 150 k-points): 32 s on 16 vCPUs (Intel Xeon).", "r²SCAN relaxation (20 atoms, 36 k-points, 7 steps): 4.0 min on 16 vCPUs (Intel Xeon).", "r²SCAN single point with band energies, 2 runs (20 atoms, 36 k-points): 23 s (bands at 30 k-points) and 48 s (bands at 97 k-points) on 16 vCPUs (Intel Xeon).", "r²SCAN single point with band energies (20 atoms, 36 k-points, bands at 10 k-points): 41 s on 4 vCPUs (Intel Xeon).", "r²SCAN+SOC single point with band energies (20 atoms, 24 k-points, bands at 14 k-points): 1.9 min on 16 vCPUs (Intel Xeon).", "Together these used 2.3 vCPU-hours."]}}